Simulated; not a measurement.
{"formula": "La2GaAs", "space_group": "Cmcm", "property": "relaxed structure and formation energy", "method": {"name": "r²SCAN+rVV10", "program": "dft"}, "notes": ["A learned potential took the relaxation's first steps, and DFT finished it. No distortion of lower symmetry was looked for, except any that an order of spins or orbitals brings, so the crystal may be unstable against one.", "The hull is built from a list of measured and predicted phases of these elements, in the same method. Most of those were relaxed by a learned potential and then loosely by DFT, which in a few left the potential's cell as it was.", "The states at the Fermi level are averaged over about 0.1 eV.", "A label such as La1 counts that element's sites, in the structure's order.", "The formation energy is relative to double hcp La, α-Ga and grey As.", "Our list of phases has no other structure of this formula, so none was compared."], "structure": {"cell": {"a": 4.446, "b": 24.621, "c": 4.284}, "sites": [["La", "4c", 0, 0.0659, 0.25], ["La", "4c", 0, 0.3117, 0.25], ["Ga", "4c", 0, 0.4681, 0.25], ["As", "4c", 0, 0.1886, 0.25]], "relaxed_in": "r²SCAN+rVV10", "before_relaxation": {"source": "a calculated one from the Alexandria database", "space_group": "Cmcm", "cell": {"a": 4.445, "b": 24.776, "c": 4.31}, "sites": [["La", "4c", 0, 0.0666, 0.25], ["La", "4c", 0, 0.3112, 0.25], ["Ga", "4c", 0, 0.4677, 0.25], ["As", "4c", 0, 0.1886, 0.25]]}}, "values": {"formation_energy_eV_per_atom": -1.237, "energy_above_hull_meV_per_atom": 24, "cohesive_energy_eV_per_atom": 4.87, "band_gap_eV": 0.0, "states_at_fermi_level_per_eV_per_atom": 0.53, "unenhanced_sommerfeld_coefficient_mJ_per_K2_per_mol_of_atoms": 1.24, "density_g_per_cm3": 5.98, "volume_Å3_per_atom": 29.31, "magnetic_order": "none", "dimensions_of_bonding": 3, "is_polar": false, "nearest_neighbours_Å": {"Ga–Ga": 2.66, "La–As": 3.02}, "neighbours": {"La1": "1 As at 3.02 Å, 6 Ga (4 at 3.20 and 2 at 3.28 Å) and 2 La at 3.89 Å", "La2": "5 As (1 at 3.03 and 4 at 3.09 Å) and 1 Ga at 3.85 Å [LaAs₅ square pyramid]", "Ga": "2 Ga at 2.66 Å (107° apart) and 7 La (4 at 3.20, 2 at 3.28 and 1 at 3.85 Å)", "As": "6 La (1 at 3.02, 1 at 3.03 and 4 at 3.09 Å) [AsLa₆ octahedron]"}, "lowest_mixture_of_other_formulas": [{"formula": "LaAs", "space_group": "Fm-3m", "share_of_atoms": 0.5, "formation_energy_eV_per_atom": -1.834, "structure_is_from": "the Materials Project"}, {"formula": "LaGa", "space_group": "Cmcm", "share_of_atoms": 0.5, "formation_energy_eV_per_atom": -0.687, "structure_is_from": "the Materials Project"}], "energy_above_that_mixture_meV_per_atom": 24}, "notes_on_the_results": {"notes": ["Through its 1 As, La1 shares corners with 5 La (La–As–La 90 to 180°). Through its 5 As, La2 shares edges with 8 La, and corners with 9 La (La–As–La 90 to 180°). That count leaves out Ga.", "The relaxed crystal is itself among the listed phases, one from Alexandria.", "No lower state came from starting with parallel or opposed spins."], "on_the_method": {"known_error": "On compounds with a large volume per atom in our tests, it missed measured formation enthalpies by 0.06 eV per atom and volumes by 1.7% on average. Its competing phases and elements may have used any of our builds. Put on one zero, their energies agreed within 0.13 meV per atom in nine of ten, but about one magnetic run in fifty ended in another state."}}, "run_times": {"relaxation_and_ground_state": ["The learned potential PET-MAD, first guess at the structure, which DFT may not use (8 atoms): 13 s on 4 vCPUs (AMD EPYC).", "r²SCAN+rVV10 single point, 9 runs (8 atoms): from 9 s (128 k-points, light settings) to 27 s (128 k-points, spin-polarised, light settings) on 4 vCPUs (AMD EPYC), summing to 2.8 min.", "r²SCAN+rVV10 single point, 3 runs: from 15 s (16 atoms, 64 k-points, spin-polarised, light settings) to 28 s (16 atoms, 98 k-points, spin-polarised, light settings) on 16 vCPUs (AMD EPYC), summing to 59 s.", "r²SCAN+rVV10 relaxation (8 atoms, 144 k-points, 6 steps): 13 s on 16 vCPUs (AMD EPYC).", "r²SCAN+rVV10 single point with band energies (8 atoms, 243 k-points, bands at 177 k-points): 11 s on 16 vCPUs (AMD EPYC).", "Together these used 34 vCPU-minutes."]}}